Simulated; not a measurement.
{"material": "amorphous Sc₀.₉Al₀.₁O₁.₅ on Si", "family": "amorphous insulators on silicon, germanium and other cubic channels", "design": {"channel": "Si", "host": "Sc", "guest": "Al", "share": 0.1, "nitrogen": 0}, "what": "one periodic stack of amorphous Sc₀.₉Al₀.₁O₁.₅ and Si(001), with two interfaces", "formula": "Al5Sc43O88Si88", "method": "A stack is periodic, with two abrupt interfaces on Si(001), and has no native oxide, interlayer, hydrogen or fixed charge. The insulator has just enough extra anions to take the electrons of the faces' cut bonds. The insulator was melted and quenched between the faces by the learned potential PET-MAD, with every mass set to 25 u, under restraints that keep the channel whole, its back bonds free of anions, the anions apart and the film unpolarised. Then r²SCAN relaxed it for up to about eight steps at one k-point, with the channel's inner planes held, and lined up the two sides by the potentials at their atoms. The insulator's edges are medians over 6 cells of the glass alone, which PET-MAD quenched and r²SCAN relaxed. They are from PBE0 with 1/ε∞ of exact exchange, in one snapshot of PET-MAD's zero-point and 300 K vibrations. The channel's edges are HSE06's at r²SCAN's lattice, with the valence edge raised as spin–orbit coupling raises r²SCAN's. The code is our DFT code, but for the channel's lattice and spin–orbit shift and the glass's ε∞, which are VASP's.", "check_against_measurements": {"summary": "This method failed its check, against internal photoemission from one group on 12 channels and photoemission from seven groups on silicon. Between channels, a change in the insulator's conduction edge over the channel's valence edge was 0.68 eV off (root mean square), where 0.5 was allowed and predicting no change gives 0.70. A change of insulator was 0.69 eV off for electrons, against 0.64, and 0.87 for holes, against 0.92. Without silica, both were about twice as far off as predicting no change. Against internal photoemission, the conduction edges of insulators other than silica lay 0.5 eV too low on silicon, on average, and 0.5 eV too high on germanium. Barriers for holes were 0.7 eV too high on average, and Al₂O₃'s and HfO₂'s on silicon 0.9 to 2.3 eV too high. Nine of the alloy channels weren't compared, SiGe among them. The channel's gap, which the barrier for electrons subtracts, is unchecked, as are the density, the permittivity and the bonds.", "properties": {}}, "caveats": ["The potential feels no long-range field, and it sets where the ions near the interface end up, and so the interface's dipole. Melting eight pairs again in r²SCAN moved their mean barriers by up to 0.7 eV, and the standard errors leave that out.", "A stack has a gap if r²SCAN gives it over 0.3 eV at its one k-point. The others are averaged in, and the mean is unsound if they are the majority.", "By our own rule, a cell is partly crystallised if its cations' strongest Bragg peak is over half a perfect crystal's. Glassy ones have 0.15 to 0.4 of it, and some lie between.", "The hybrid's gaps of these glasses can miss those of real films by about 2 eV either way. Silica's is 9.9 eV against a measured 8.9 (Afanas'ev and Stesmans, 2000)."], "against_photoemission": "This very pair wasn't compared. In the check's Sc₂O₃ on Si, the insulator's conduction edge over the channel's valence edge is 0.33 eV below one group's measured value, and the barrier for holes is 0.51 eV above what follows from that group's gap of the insulator. This design may miss by another amount.", "this_stack": {"electron_barrier_ev": 1.595, "hole_barrier_ev": 3.247, "r2scan_gap_at_one_k_point_ev": 1.13}, "mean_of_all_stacks": {"electron_barrier_ev": 1.549, "hole_barrier_ev": 3.294, "percent_with_a_gap": 100.0}, "partly_crystallised": false, "strongest_bragg_peak_of_the_cations": 0.281, "mean_atom_of_the_channel_faces": {"bonds_to_insulator_anions": 2.0, "bonds_to_insulator_cations": 0.0, "bonds_along_the_face": 0.0, "share_with_under_four_bonds": 0.0}, "largest_force_left_ev_angstrom": 0.089, "quench_ps": 14.4, "structure_from_learned_potential": {"lattice_angstrom": [[10.88, 0.0, 0.0], [0.0, 10.88, 0.0], [0.0, 0.0, 30.9]], "sites_fractional": [["Si", 0.9698, 0.9851, 0.4421], ["Si", 0.2769, 0.2829, 0.436], ["Si", 0.0147, 0.5312, 0.4342], ["Si", 0.2272, 0.727, 0.4363], ["Si", 0.5196, 0.0189, 0.4462], ["Si", 0.7319, 0.2259, 0.4457], ["Si", 0.4901, 0.485, 0.4461], ["Si", 0.7643, 0.775, 0.4433], ["Si", 0.1235, 0.3797, 0.3947], ["Si", 0.3797, 0.1255, 0.3985], ["Si", 0.1217, 0.8811, 0.398], ["Si", 0.3822, 0.6241, 0.3977], ["Si", 0.6306, 0.3761, 0.4011], ["Si", 0.8696, 0.1265, 0.3969], ["Si", 0.6218, 0.8791, 0.3988], ["Si", 0.8683, 0.6361, 0.3947], ["Si", 0.9987, 0.2495, 0.3529], ["Si", 0.2515, 0.0023, 0.3539], ["Si", 1.0, 0.7563, 0.3518], ["Si", 0.2539, 0.5028, 0.3518], ["Si", 0.5052, 0.2519, 0.3539], ["Si", 0.748, 0.9995, 0.3525], ["Si", 0.5013, 0.7519, 0.3535], ["Si", 0.7491, 0.4995, 0.3536], ["Si", 0.125, 0.125, 0.3081], ["Si", 0.375, 0.375, 0.3081], ["Si", 0.125, 0.625, 0.3081], ["Si", 0.375, 0.875, 0.3081], ["Si", 0.625, 0.125, 0.3081], ["Si", 0.875, 0.375, 0.3081], ["Si", 0.625, 0.625, 0.3081], ["Si", 0.875, 0.875, 0.3081], ["Si", 0.0, 0.0, 0.2641], ["Si", 0.25, 0.25, 0.2641], ["Si", 0.0, 0.5, 0.2641], ["Si", 0.25, 0.75, 0.2641], ["Si", 0.5, 0.0, 0.2641], ["Si", 0.75, 0.25, 0.2641], ["Si", 0.5, 0.5, 0.2641], ["Si", 0.75, 0.75, 0.2641], ["Si", 0.125, 0.375, 0.2201], ["Si", 0.375, 0.125, 0.2201], ["Si", 0.125, 0.875, 0.2201], ["Si", 0.375, 0.625, 0.2201], ["Si", 0.625, 0.375, 0.2201], ["Si", 0.875, 0.125, 0.2201], ["Si", 0.625, 0.875, 0.2201], ["Si", 0.875, 0.625, 0.2201], ["Si", 0.0, 0.25, 0.176], ["Si", 0.25, 0.0, 0.176], ["Si", 0.0, 0.75, 0.176], ["Si", 0.25, 0.5, 0.176], ["Si", 0.5, 0.25, 0.176], ["Si", 0.75, 0.0, 0.176], ["Si", 0.5, 0.75, 0.176], ["Si", 0.75, 0.5, 0.176], ["Si", 0.125, 0.125, 0.132], ["Si", 0.375, 0.375, 0.132], ["Si", 0.125, 0.625, 0.132], ["Si", 0.375, 0.875, 0.132], ["Si", 0.625, 0.125, 0.132], ["Si", 0.875, 0.375, 0.132], ["Si", 0.625, 0.625, 0.132], ["Si", 0.875, 0.875, 0.132], ["Si", 0.9986, 0.0024, 0.0856], ["Si", 0.2501, 0.2523, 0.0866], ["Si", 0.9985, 0.4978, 0.0861], ["Si", 0.2529, 0.7499, 0.0889], ["Si", 0.4972, 0.9993, 0.0881], ["Si", 0.7607, 0.2442, 0.0869], ["Si", 0.4999, 0.4966, 0.0883], ["Si", 0.7498, 0.7523, 0.0881], ["Si", 0.1244, 0.3728, 0.0397], ["Si", 0.3798, 0.1285, 0.0433], ["Si", 0.1317, 0.876, 0.0452], ["Si", 0.3742, 0.6232, 0.0448], ["Si", 0.6341, 0.3727, 0.0473], ["Si", 0.879, 0.1241, 0.0354], ["Si", 0.6209, 0.8746, 0.044], ["Si", 0.8758, 0.6313, 0.0436], ["Si", 0.0351, 0.2292, 0.9889], ["Si", 0.2436, 0.0116, 0.0007], ["Si", 0.0222, 0.7402, 0.0012], ["Si", 0.2253, 0.5285, 1.0], ["Si", 0.5329, 0.2328, 0.0029], ["Si", 0.7222, 0.0104, 0.9973], ["Si", 0.5189, 0.725, 0.001], ["Si", 0.7316, 0.5182, 0.0033], ["O", 0.2107, 0.7742, 0.582], ["O", 0.2302, 0.2362, 0.4821], ["O", 0.4907, 0.7801, 0.7635], ["O", 0.4607, 0.7503, 0.9531], ["O", 0.6037, 0.283, 0.8647], ["O", 0.938, 0.4978, 0.4771], ["Sc", 0.6088, 0.6319, 0.6571], ["O", 0.7893, 0.2398, 0.5924], ["O", 0.3917, 0.4175, 0.8811], ["O", 0.222, 0.7815, 0.7939], ["O", 0.3506, 0.6811, 0.8814], ["Sc", 0.571, 0.9441, 0.7849], ["O", 0.6254, 0.1229, 0.4581], ["O", 0.5267, 0.2752, 0.715], ["O", 0.873, 0.8752, 0.4537], ["O", 0.7261, 0.8197, 0.7958], ["O", 0.5203, 0.2981, 0.5916], ["O", 0.7038, 0.0176, 0.5546], ["O", 0.2551, 0.8792, 0.7084], ["Sc", 0.0501, 0.6672, 0.6023], ["O", 0.2774, 0.7816, 0.4805], ["Sc", 0.1504, 0.2007, 0.6667], ["O", 0.6177, 0.6132, 0.9899], ["O", 0.4411, 0.7413, 0.6598], ["O", 0.009, 0.2543, 0.5447], ["O", 0.4732, 0.5611, 0.7987], ["O", 0.8119, 0.6797, 0.9038], ["O", 0.2251, 0.1082, 0.7852], ["O", 0.7902, 0.4646, 0.9595], ["Sc", 0.4104, 0.4574, 0.7426], ["Al", 0.195, 0.4913, 0.6908], ["O", 0.0023, 0.8363, 0.6402], ["Sc", 0.6387, 0.1024, 0.6986], ["O", 0.7373, 0.7397, 0.71], ["Sc", 0.4644, 0.2591, 0.9018], ["Al", 0.9047, 0.0198, 0.844], ["O", 0.8247, 0.4974, 0.7357], ["Sc", 0.8546, 0.4636, 0.8016], ["O", 0.1431, 0.335, 0.7167], ["O", 0.5439, 0.1223, 0.8012], ["Sc", 0.8597, 0.1264, 0.5405], ["Sc", 0.0857, 0.9227, 0.6885], ["O", 0.5307, 0.5791, 0.6037], ["O", 0.016, 0.5023, 0.5696], ["Sc", 0.097, 0.6695, 0.7637], ["O", 0.7101, 0.7718, 0.5834], ["Sc", 0.813, 0.6672, 0.5447], ["O", 0.8918, 0.6126, 0.6334], ["Sc", 0.837, 0.8911, 0.6061], ["O", 0.5594, 0.5532, 0.7172], ["Sc", 0.9574, 0.3621, 0.7165], ["O", 0.7435, 0.0297, 0.6465], ["Sc", 0.8805, 0.1584, 0.6466], ["O", 0.3312, 0.5068, 0.5647], ["O", 0.6236, 0.121, 0.9846], ["O", 0.4825, 0.9547, 0.4927], ["Sc", 0.3647, 0.6696, 0.6017], ["O", 0.7822, 0.2438, 0.6971], ["O", 0.471, 0.8726, 0.8447], ["O", 0.6049, 0.5326, 0.8974], ["O", 0.1328, 0.1091, 0.9816], ["O", 0.293, 0.9625, 0.9539], ["O", 0.4826, 0.0095, 0.727], ["Sc", 0.8335, 0.727, 0.8392], ["O", 0.0459, 0.5454, 0.7124], ["Al", 0.7658, 0.5234, 0.9077], ["O", 0.1245, 0.6237, 0.4492], ["Sc", 0.8388, 0.8873, 0.7508], ["Sc", 0.1572, 0.2827, 0.7868], ["O", 0.0077, 0.0895, 0.6906], ["O", 0.507, 0.1025, 0.6441], ["O", 0.7538, 0.9303, 0.955], ["Sc", 0.1831, 0.4259, 0.5871], ["Sc", 0.6374, 0.6625, 0.7637], ["O", 0.6857, 0.3538, 0.7894], ["Sc", 0.3879, 0.7231, 0.8186], ["O", 0.9891, 0.0503, 0.4899], ["O", 0.7203, 0.0178, 0.7475], ["O", 0.9773, 0.8102, 0.9582], ["O", 0.3796, 0.3841, 0.4488], ["Sc", 0.6099, 0.8616, 0.5359], ["O", 0.9492, 0.0378, 0.5901], ["Sc", 0.627, 0.1461, 0.5965], ["Sc", 0.6775, 0.3887, 0.7153], ["Sc", 0.1281, 0.1435, 0.5179], ["O", 0.3364, 0.3292, 0.7799], ["O", 0.2661, 0.591, 0.7346], ["O", 0.9634, 0.6293, 0.8066], ["Sc", 0.5779, 0.4581, 0.8382], ["O", 0.1832, 0.5591, 0.6362], ["O", 0.0292, 0.0949, 0.8697], ["Sc", 0.437, 0.568, 0.9211], ["O", 0.9702, 0.9481, 0.7977], ["Al", 0.8468, 0.8278, 0.9264], ["O", 0.4575, 0.8041, 0.564], ["O", 0.4856, 0.3083, 0.9615], ["Al", 0.6703, 0.2125, 0.8193], ["O", 0.9928, 0.7881, 0.7276], ["O", 0.948, 0.7814, 0.562], ["O", 0.0313, 0.2778, 0.9379], ["Sc", 0.4155, 0.2831, 0.6496], ["O", 0.9715, 0.3277, 0.7811], ["O", 0.7957, 0.2568, 0.4929], ["Sc", 0.1602, 0.954, 0.8115], ["O", 0.279, 0.4875, 0.9528], ["O", 0.5365, 0.5105, 0.4945], ["O", 0.1127, 0.3454, 0.8511], ["Sc", 0.3265, 0.8755, 0.5284], ["Sc", 0.3665, 0.7435, 0.7172], ["O", 0.1946, 0.0126, 0.6408], ["O", 0.9806, 0.3229, 0.6495], ["O", 0.8109, 0.1508, 0.8391], ["Sc", 0.4015, 0.1662, 0.7563], ["Sc", 0.3665, 0.9999, 0.6722], ["O", 0.7145, 0.7456, 0.4934], ["Sc", 0.3773, 0.8542, 0.9016], ["O", 0.3489, 0.4304, 0.6814], ["O", 0.3135, 0.1624, 0.6944], ["O", 0.1206, 0.6316, 0.9885], ["Sc", 0.9028, 0.3952, 0.5247], ["O", 0.7081, 0.4705, 0.6571], ["O", 0.716, 0.5878, 0.8186], ["O", 0.8461, 0.4263, 0.8698], ["O", 0.7698, 0.4889, 0.5574], ["O", 0.2179, 0.0123, 0.547], ["Sc", 0.8439, 0.436, 0.6161], ["Sc", 0.8916, 0.6439, 0.6957], ["Sc", 0.954, 0.2744, 0.8732], ["Sc", 0.1102, 0.9303, 0.5908], ["O", 0.2455, 0.2794, 0.6184], ["O", 0.2863, 0.2021, 0.904], ["Sc", 0.5117, 0.4585, 0.5573], ["Sc", 0.1701, 0.0662, 0.9114], ["O", 0.8636, 0.8909, 0.8743], ["Sc", 0.22, 0.3715, 0.9012], ["O", 0.2285, 0.9373, 0.8715]]}, "structure_after_r2scan": {"lattice_angstrom": [[10.88, 0.0, 0.0], [0.0, 10.88, 0.0], [0.0, 0.0, 30.9]], "sites_fractional": [["Si", 0.9696, 0.985, 0.4406], ["Si", 0.2729, 0.2763, 0.4362], ["Si", 0.007, 0.5393, 0.4374], ["Si", 0.2267, 0.7277, 0.4361], ["Si", 0.5245, 0.024, 0.4418], ["Si", 0.7355, 0.2275, 0.4432], ["Si", 0.4839, 0.4786, 0.447], ["Si", 0.7643, 0.7764, 0.4388], ["Si", 0.1172, 0.3806, 0.3984], ["Si", 0.3788, 0.1271, 0.3968], ["Si", 0.1227, 0.8816, 0.398], ["Si", 0.3802, 0.6214, 0.3989], ["Si", 0.6289, 0.378, 0.4016], ["Si", 0.8716, 0.1267, 0.3957], ["Si", 0.6206, 0.8799, 0.3962], ["Si", 0.8678, 0.6357, 0.3932], ["Si", 0.0002, 0.2515, 0.3528], ["Si", 0.2513, 0.0016, 0.3531], ["Si", 0.0012, 0.7566, 0.3514], ["Si", 0.2505, 0.5005, 0.3531], ["Si", 0.506, 0.2532, 0.3533], ["Si", 0.7492, 0.0001, 0.3514], ["Si", 0.4983, 0.7488, 0.3531], ["Si", 0.7479, 0.4985, 0.353], ["Si", 0.125, 0.125, 0.3081], ["Si", 0.375, 0.375, 0.3081], ["Si", 0.125, 0.625, 0.3081], ["Si", 0.375, 0.875, 0.3081], ["Si", 0.625, 0.125, 0.3081], ["Si", 0.875, 0.375, 0.3081], ["Si", 0.625, 0.625, 0.3081], ["Si", 0.875, 0.875, 0.3081], ["Si", 0.0, 0.0, 0.2641], ["Si", 0.25, 0.25, 0.2641], ["Si", 0.0, 0.5, 0.2641], ["Si", 0.25, 0.75, 0.2641], ["Si", 0.5, 0.0, 0.2641], ["Si", 0.75, 0.25, 0.2641], ["Si", 0.5, 0.5, 0.2641], ["Si", 0.75, 0.75, 0.2641], ["Si", 0.125, 0.375, 0.2201], ["Si", 0.375, 0.125, 0.2201], ["Si", 0.125, 0.875, 0.2201], ["Si", 0.375, 0.625, 0.2201], ["Si", 0.625, 0.375, 0.2201], ["Si", 0.875, 0.125, 0.2201], ["Si", 0.625, 0.875, 0.2201], ["Si", 0.875, 0.625, 0.2201], ["Si", 0.0, 0.25, 0.176], ["Si", 0.25, 0.0, 0.176], ["Si", 0.0, 0.75, 0.176], ["Si", 0.25, 0.5, 0.176], ["Si", 0.5, 0.25, 0.176], ["Si", 0.75, 0.0, 0.176], ["Si", 0.5, 0.75, 0.176], ["Si", 0.75, 0.5, 0.176], ["Si", 0.125, 0.125, 0.132], ["Si", 0.375, 0.375, 0.132], ["Si", 0.125, 0.625, 0.132], ["Si", 0.375, 0.875, 0.132], ["Si", 0.625, 0.125, 0.132], ["Si", 0.875, 0.375, 0.132], ["Si", 0.625, 0.625, 0.132], ["Si", 0.875, 0.875, 0.132], ["Si", 0.9987, 0.0014, 0.0856], ["Si", 0.2503, 0.251, 0.0866], ["Si", 0.9988, 0.4968, 0.0863], ["Si", 0.2537, 0.748, 0.0889], ["Si", 0.4976, 0.9983, 0.0882], ["Si", 0.7611, 0.2426, 0.0872], ["Si", 0.5002, 0.4956, 0.0886], ["Si", 0.75, 0.7519, 0.0879], ["Si", 0.1227, 0.3696, 0.0395], ["Si", 0.3795, 0.1267, 0.0432], ["Si", 0.1302, 0.8726, 0.0455], ["Si", 0.3733, 0.6191, 0.0444], ["Si", 0.6335, 0.3705, 0.048], ["Si", 0.8764, 0.1204, 0.0349], ["Si", 0.6191, 0.8725, 0.0437], ["Si", 0.8763, 0.6298, 0.0438], ["Si", 0.0329, 0.2222, 0.9898], ["Si", 0.2436, 0.0068, 0.0018], ["Si", 0.0219, 0.7375, 0.0009], ["Si", 0.2224, 0.5251, 0.0], ["Si", 0.5322, 0.2321, 0.0033], ["Si", 0.7178, 0.0085, 0.9965], ["Si", 0.5196, 0.7195, 0.0012], ["Si", 0.7331, 0.5141, 0.0045], ["O", 0.2042, 0.7526, 0.592], ["O", 0.2284, 0.2142, 0.4808], ["O", 0.4804, 0.7631, 0.7634], ["O", 0.4618, 0.7416, 0.9527], ["O", 0.5957, 0.266, 0.8658], ["O", 0.9277, 0.5276, 0.4826], ["Sc", 0.608, 0.6119, 0.6591], ["O", 0.783, 0.2265, 0.5928], ["O", 0.3905, 0.4048, 0.8822], ["O", 0.2099, 0.7697, 0.7969], ["O", 0.3487, 0.6679, 0.8825], ["Sc", 0.5622, 0.9261, 0.7851], ["O", 0.6285, 0.126, 0.456], ["O", 0.5187, 0.2547, 0.7153], ["O", 0.8714, 0.8759, 0.4517], ["O", 0.7162, 0.8027, 0.7965], ["O", 0.5151, 0.2865, 0.5933], ["O", 0.6994, 0.0116, 0.5519], ["O", 0.2485, 0.8572, 0.7071], ["Sc", 0.0434, 0.65, 0.6066], ["O", 0.2789, 0.7804, 0.4807], ["Sc", 0.1429, 0.1828, 0.6672], ["O", 0.6209, 0.61, 0.9895], ["O", 0.4431, 0.7262, 0.6594], ["O", 0.0043, 0.2472, 0.5451], ["O", 0.4666, 0.5462, 0.8], ["O", 0.8065, 0.6691, 0.9052], ["O", 0.2183, 0.091, 0.7859], ["O", 0.7914, 0.4557, 0.9611], ["Sc", 0.4029, 0.4419, 0.745], ["Al", 0.1847, 0.4705, 0.6954], ["O", 0.9887, 0.8247, 0.6407], ["Sc", 0.6291, 0.0841, 0.6983], ["O", 0.7287, 0.7164, 0.7114], ["Sc", 0.4604, 0.2456, 0.9049], ["Al", 0.8978, 0.0074, 0.8441], ["O", 0.816, 0.4745, 0.7364], ["Sc", 0.8457, 0.4485, 0.8029], ["O", 0.1341, 0.3145, 0.7186], ["O", 0.5402, 0.1061, 0.8004], ["Sc", 0.8553, 0.1214, 0.5398], ["Sc", 0.0782, 0.9058, 0.6885], ["O", 0.5408, 0.5772, 0.6014], ["O", 0.0176, 0.4906, 0.5707], ["Sc", 0.0893, 0.657, 0.7661], ["O", 0.7154, 0.7622, 0.5757], ["Sc", 0.823, 0.6553, 0.5369], ["O", 0.8833, 0.5934, 0.6376], ["Sc", 0.8341, 0.8776, 0.6038], ["O", 0.552, 0.5338, 0.7182], ["Sc", 0.9485, 0.3396, 0.7191], ["O", 0.7336, 0.0155, 0.6443], ["Sc", 0.8726, 0.1416, 0.647], ["O", 0.3319, 0.5008, 0.5698], ["O", 0.6195, 0.1198, 0.9824], ["O", 0.4889, 0.958, 0.4885], ["Sc", 0.3761, 0.6734, 0.5984], ["O", 0.7728, 0.2223, 0.6981], ["O", 0.4636, 0.8583, 0.8441], ["O", 0.6028, 0.5175, 0.899], ["O", 0.1318, 0.1028, 0.9821], ["O", 0.2915, 0.9554, 0.9547], ["O", 0.4723, 0.9919, 0.7272], ["Sc", 0.8234, 0.713, 0.8407], ["O", 0.038, 0.5242, 0.719], ["Al", 0.7633, 0.5114, 0.9095], ["O", 0.1222, 0.6271, 0.4502], ["Sc", 0.8319, 0.8689, 0.752], ["Sc", 0.1509, 0.2651, 0.789], ["O", 0.9994, 0.0725, 0.6906], ["O", 0.4973, 0.0862, 0.644], ["O", 0.7499, 0.9266, 0.9544], ["Sc", 0.182, 0.4175, 0.5917], ["Sc", 0.6262, 0.6449, 0.7656], ["O", 0.6757, 0.3391, 0.7905], ["Sc", 0.3776, 0.7089, 0.8196], ["O", 0.9886, 0.0474, 0.4891], ["O", 0.7109, 0.9946, 0.7457], ["O", 0.9745, 0.8056, 0.9576], ["O", 0.3731, 0.3778, 0.4513], ["Sc", 0.6158, 0.8526, 0.5318], ["O", 0.945, 0.024, 0.5877], ["Sc", 0.6209, 0.1316, 0.5966], ["Sc", 0.6685, 0.368, 0.7163], ["Sc", 0.1249, 0.1347, 0.5202], ["O", 0.3289, 0.3118, 0.7812], ["O", 0.2599, 0.5749, 0.7373], ["O", 0.951, 0.6166, 0.8068], ["Sc", 0.5681, 0.4421, 0.8409], ["O", 0.1605, 0.5323, 0.6422], ["O", 0.0282, 0.0806, 0.8674], ["Sc", 0.436, 0.5561, 0.9237], ["O", 0.9608, 0.9329, 0.7979], ["Al", 0.8412, 0.8193, 0.9271], ["O", 0.4556, 0.8081, 0.5601], ["O", 0.4829, 0.3118, 0.9626], ["Al", 0.6626, 0.1978, 0.8203], ["O", 0.9861, 0.7713, 0.728], ["O", 0.9527, 0.7653, 0.5619], ["O", 0.0271, 0.2649, 0.9376], ["Sc", 0.4082, 0.2666, 0.651], ["O", 0.963, 0.3095, 0.784], ["O", 0.8019, 0.2578, 0.4903], ["Sc", 0.1506, 0.9423, 0.8149], ["O", 0.2737, 0.4803, 0.9526], ["O", 0.5306, 0.5027, 0.4958], ["O", 0.1102, 0.3326, 0.8522], ["Sc", 0.3397, 0.892, 0.5214], ["Sc", 0.3614, 0.7234, 0.7157], ["O", 0.1863, 0.9975, 0.6413], ["O", 0.9701, 0.3057, 0.6512], ["O", 0.8041, 0.1377, 0.8399], ["Sc", 0.3936, 0.1483, 0.7571], ["Sc", 0.3578, 0.9834, 0.6725], ["O", 0.7152, 0.7391, 0.4882], ["Sc", 0.3737, 0.8416, 0.9026], ["O", 0.3394, 0.4122, 0.6843], ["O", 0.305, 0.1452, 0.6953], ["O", 0.1206, 0.6299, 0.9871], ["Sc", 0.9082, 0.3927, 0.5237], ["O", 0.6953, 0.4452, 0.6568], ["O", 0.7076, 0.572, 0.8199], ["O", 0.8421, 0.4136, 0.871], ["O", 0.7755, 0.4805, 0.5567], ["O", 0.2125, 0.9973, 0.5473], ["Sc", 0.836, 0.4202, 0.6164], ["Sc", 0.886, 0.6229, 0.6996], ["Sc", 0.9506, 0.2618, 0.8737], ["Sc", 0.1071, 0.909, 0.5901], ["O", 0.2397, 0.2625, 0.6191], ["O", 0.2826, 0.1916, 0.9053], ["Sc", 0.5088, 0.4482, 0.5588], ["Sc", 0.166, 0.0554, 0.9128], ["O", 0.8563, 0.8791, 0.8744], ["Sc", 0.2174, 0.3617, 0.9023], ["O", 0.2249, 0.9249, 0.8736]]}, "definitions": "The barrier for holes is the channel's valence edge less the insulator's, and that for electrons is the insulator's conduction edge less the channel's. By our own rule, the glass's valence edge passes over one filled level for every 20 anions, which in oxides usually puts it 0.2 to 0.7 eV under the highest, and with nitrogen can put it further. Its conduction edge passes over up to as many empty levels that are spread over fewer than ten atoms.", "run_times": ["r²SCAN and HSE06 on the channel's crystal in our DFT code (8 atoms): 26 s on 16 vCPUs (Intel Xeon).", "melt, quench and vibrations of the glass with PET-MAD, 6 runs (105 atoms): 1,690 to 1,758 s each on 4 vCPUs (AMD EPYC).", "r²SCAN relaxation of the glass in our DFT code, 6 runs (105 atoms): 90 to 302 s each on 16 vCPUs (AMD EPYC, Intel Xeon).", "levels of the glass in our DFT code, once with HSE06 and twice with dielectric-dependent PBE0, 6 runs (105 atoms): 228 to 776 s each on 16 vCPUs (AMD EPYC, Intel Xeon).", "melt and quench of the insulator on the channel with PET-MAD, 10 runs (224 atoms): 594 to 1,615 s each on 16 vCPUs (AMD EPYC, Intel Xeon).", "r²SCAN relaxation of the stack in our DFT code, 10 runs (224 atoms): 100 to 568 s each on 16 vCPUs (AMD EPYC, Intel Xeon)."]}